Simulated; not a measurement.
{"formula": "La2Y2Pt3", "space_group": "I2_13", "property": "orbital make-up of the electronic states", "method": {"name": "r²SCAN, with Löwdin's projections of the states", "program": "our DFT code", "known_error": "In our tests on 61 crystals, our DFT code and VASP agreed within 0.05 eV on a centre and 1 point on a share nine times in ten, but another choice of orbitals often changes a share by 10 to 60% of itself, and typically moves a centre by 0.1 eV, or by 0.3 for an early metal's d and 0.7 for a metal's p."}, "notes": ["Our DFT code projects the states on free atoms' orbitals, made orthogonal by Löwdin's method, and our own script averages over energy, so counts and shares are approximate.", "A shell's centre is the mean energy of the middle 80% of its filled states, over all its element's atoms, and its marks are the means around their 10% and 90% points. Its count includes its share of the bonds, so a formally empty shell has one too.", "Energies are from the Fermi level, and states are counted down to −12 eV, or −17 for La 5d and Y 4d. A shell may have gaps between its marks, so its centre is a mean and needn't be a level. Weight in a distant band can pull a mark far out, and the centre too.", "Densities of states are of both spins, and are converged to about 5%, except beside narrow peaks and in dips. Those at the Fermi level are averaged over about 0.1 eV, so beside a steep edge they take in its tail.", "The rest of the states lies in shells that aren't named, such as most elements' outer s, or in no orbital, as between the atoms. Most metals' empty p shells aren't projected on, so their neighbours' counts and shares take in part of that weight.", "The d shells of La and Y are wide enough to take in part of the neighbours' states, so their weight in the filled states and at the Fermi level can be too high.", "The f shell of La is empty in the free atom, so its count is mixed in from other states, and its weight in the filled states and at the Fermi level depends much on the projection.", "These states are calculated without spin–orbit coupling, which would split Pt 5d."], "values": {"filled_shells": {"La 5d": {"electrons_per_atom": 2.2, "centre_eV": -2.8, "lower_mark_eV": -4.5, "upper_mark_eV": -0.3}, "La 4f": {"electrons_per_atom": 0.2, "centre_eV": -2.57, "lower_mark_eV": -4.1, "upper_mark_eV": -0.2}, "Y 4d": {"electrons_per_atom": 1.8, "centre_eV": -2.62, "lower_mark_eV": -4.4, "upper_mark_eV": -0.3}, "Pt 5d": {"electrons_per_atom": 8.9, "centre_eV": -3.67, "lower_mark_eV": -4.4, "upper_mark_eV": -3.1}}, "states_at_the_fermi_level_per_eV_per_atom": 0.79, "mean_states_per_eV_per_atom_in_ranges_from_the_fermi_level": {"−1.5 to 0 eV": 0.48, "−0.3 to 0 eV": 0.77, "0 to 0.3 eV": 1.02, "0 to 1.5 eV": 1.13}, "shares_at_the_fermi_level_percent": {"La 5d": 36, "Y 4d": 30, "Pt 5d": 8, "La 4f": 5, "the rest": 21}, "states_at_the_fermi_level_per_eV_per_atom_of_its_element": {"La 5d": 1.0, "La 4f": 0.14, "Y 4d": 0.83, "Pt 5d": 0.14}}, "structure": {"cell": {"a": 8.935}, "sites": [["La", "8a", 0.0599, 0.0599, 0.0599], ["Y", "8a", 0.3104, 0.3104, 0.3104], ["Pt", "12b", 0.3913, 0, 0.25]], "relaxed_in": "r²SCAN", "starting_structure": "a calculated one from the Alexandria database"}, "ground_state": {"method": "r²SCAN", "program": "our DFT code", "energy_above_hull_meV_per_atom": 43, "magnetic_order": "none"}, "notes_on_the_results": {"notes": ["Within 1.5 eV of the Fermi level the density of states, per eV and atom and averaged over about 0.1 eV, is highest (1.53) at +0.70 eV. It stays above half of that from −0.03 to +0.97 eV. Within 1.5 eV of the Fermi level it is lowest (0.18) at the lower end of that range."]}, "run_times": {"this_property": ["Our DFT code, r²SCAN single point with density of states (14 atoms, 6×6×6 k-mesh, 11×11×11 k-mesh for the density of states): 75 s on 16 vCPUs (Intel Xeon)."]}}